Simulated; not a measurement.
{"formula": "BiMgF6", "space_group": "R-3", "property": "effective masses", "method": {"name": "r²SCAN without spin–orbit coupling or phonons, as the bare bands' conductivity masses, averaged over each edge's carriers at 300 K", "program": "The DFT code and BoltzTraP2 26.3.1", "known_error": "Our tests don't cover masses that fail their checks, or that are from a gap under 0.1 eV."}, "notes": ["Carrier masses, by BoltzTraP2 on the DFT code's bands in r²SCAN without spin–orbit coupling, whose gap is 0.06 eV. They are averaged over the carriers in all of a band edge's valleys at 300 K, with one relaxation time. Below, k is in the reciprocal axes of the conventional cell. The figures in these notes are only a guide, and aren't given as values.", "The remaining notes are on the crystal's structure and ground state.", "r²SCAN can choose the wrong magnetic order, or give one to a crystal that really has none."], "caution": "Some of these results are doubtful; see the notes after them.", "structure": {"cell": {"a": 5.236, "c": 14.4}, "sites": [["Bi", "3a", 0, 0, 0], ["Mg", "3b", 0, 0, 0.5], ["F", "18f", 0.0157, 0.3696, 0.247]], "relaxed_in": "r²SCAN", "starting_structure": "a calculated one from the Materials Project"}, "values": {"electron_mass_mₑ": null, "hole_mass_mₑ": null}, "ground_state": {"method": "r²SCAN", "program": "dft", "energy_above_hull_meV_per_atom": 69, "magnetic_order": "ferromagnetic", "kind_of_order_is_decided_in_this_method": false}, "notes_on_the_results": {"notes": ["Electrons, whose edge lies at Γ: 1.21 mₑ in the ab plane and 0.94 along c, with a harmonic mean of 1.10. Their density-of-states mass, that of one band with both spins which would hold as many carriers as all their valleys do, is 0.66 mₑ. At the edge's own wavevector, the next band of its spin lies 7.48 eV higher. Among the states within 0.1 eV of the edge, that vertical distance falls to about 7.18 eV. The other spin's edge lies about 6.19 eV higher.", "Holes, whose edge lies at a point near k = (0.28, −0.03, 1.47): 18.7 mₑ in the ab plane and 3.66 along c, with a harmonic mean of 7.90. Their density-of-states mass, that of one band with both spins which would hold as many carriers as all their valleys do, is 12.7 mₑ. At the edge's own wavevector, the next band of its spin lies 2.50 eV lower. Among the states within 0.1 eV of the edge, that vertical distance falls to about 2.33 eV. The other spin's edge lies about 2.22 eV lower.", "With a gap under 0.1 eV the masses are unsure, since a slight error in the levels could close it, or change a light mass greatly.", "The remaining notes are on the crystal's structure and ground state.", "Learned potentials relaxed some other structures of this formula and put them higher, and DFT didn't calculate them, so one may still be lower.", "The magnetic order is undecided, since no order with opposed spins was tried.", "In r²SCAN, a gap as narrow as this crystal's is often half the real one, or less.", "By the formula's charges, its Bi has a partly filled s shell, so in the real crystal those ions may split into two valences, and have no moments. In our tests the lowest forms of BaBiO₃, SrBiO₃ and BiO₂ had two Bi sites and no moments."]}, "run_times": {"this_property": ["r²SCAN single point with band energies, 6 runs (8 atoms, 800 k-points, spin-polarised): from 10 s (bands at 1 k-point) to 21 s (bands at 300 k-points) on 16 vCPUs (AMD EPYC), summing to 95 s.", "BoltzTraP2, band interpolation and Boltzmann transport (8 atoms, 2 bands, 552 irreducible k-points): 11 s on 4 vCPUs (AMD EPYC).", "Together these used 26 vCPU-minutes."]}}